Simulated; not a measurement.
{"material": "amorphous Sb₄₁Te₃₁Se₂₈", "family": "selector and phase-change alloys", "design": {"base": "Sb", "second": "Te", "second_percent": 31, "third": "Se", "third_percent": 28, "fourth": null, "fourth_percent": 0}, "nominal_atomic_percent": {"Sb": 41.0, "Se": 28.0, "Te": 31.0}, "method": "One cell of this glass, which learned potentials quenched from the melt and DFT then relaxed. One cell's values scatter about the glass's. The melts were cooled under a load, which was chosen to bring six trial glasses near their measured densities. So fast a quench leaves more disorder than a real glass has, and the composition may really crystallise or unmix. VASP then calculated the cells in r²SCAN+rVV10 at one k-point, without spin. A cell counts as relaxed if no force is over 0.15 eV/Å. A learned potential proposes how the ions follow a strain or a field, and directions in which it slides are pinned. That can leave one cell's modulus a fifth too high. The moduli are Voigt's averages, an upper bound. Neighbours are counted within 0.4 Å of the sum of their covalent radii but not across four-membered rings, and their means are over the atoms. The mean bond length averages each kind of bond's median. The formation energy is from the elements' crystals and molecules, whose runs had their own cutoff and k-meshes, with no correction. The electrons' responses are plain r²SCAN's. The spectrum is of independent electrons on a finer mesh, with the empty bands raised by HSE06's shift. Tauc's line is fitted where α is 100,000 to 400,000 per cm. The index is at 1550 nm, from that spectrum alone. The index leaves out the defects' absorption, below the Tauc gap or under 0.25 eV in r²SCAN. A nearly gapless cell's index can be a fifth from the others'.", "check_against_measurements": {"summary": "Against measurements on chalcogenide films and glasses, this method's mean error, and its root-mean-square error in a change, were: density 3% low and 4% (32 cases, and 1 with no value); Young's modulus 14% low and 20% (32 cases); index 7% high and 11% (18 cases); dielectric constant κ 4% high and 24% (8 cases, and 2 with no value); Tauc gap 22% low and 29% (27 cases). Over amorphous materials of all sorts, they were 1% high and 2% for 50 bond lengths, and 1% high and 13% for 53 coordination numbers. Between like materials the Tauc gap did no better than predicting no change. There were too few cases to judge dielectric constant κ. No formation energy or thermal conductivity was compared.", "properties": {"density": {"bar": "met", "least_change_taken_as_resolved": "10%"}, "Young's modulus": {"bar": "missed, with an error in a change of 20%, against a bar of 13% and 44% for predicting no change", "least_change_taken_as_resolved": "22%"}, "refractive index": {"bar": "missed, with an error in a change of 11%, against a bar of 3.5% and 22% for predicting no change", "least_change_taken_as_resolved": "13%"}, "mean bond length": {"bar": "missed, with an error in a change of 2.7% among films, against a bar of 2% and 22% for predicting no change", "least_change_taken_as_resolved": "4%"}, "mean coordination number": {"bar": "missed, with an error in a change of 13% (15% among films), against a bar of 10% and 69% for predicting no change", "least_change_taken_as_resolved": "17%"}}, "failed": {"Tauc gap, between like materials": "an error in a change of 29%, against a bar of 9% and 24% for predicting no change"}}, "atoms_in_the_cell": {"Sb": 42, "Se": 29, "Te": 32}, "density_g_per_cm3": 5.655, "youngs_modulus_gpa": 22.851, "mean_coordination": 2.738, "mean_bond_length_angstrom": 2.809, "formation_energy_ev_per_atom": -0.086, "bulk_modulus_gpa": 18.607, "shear_modulus_gpa": 8.82, "failures": [], "structure_from_the_learned_potential": {"cubic_cell_side_angstrom": 14.943, "positions_angstrom": {"Sb": [[5.143, 7.206, 0.235], [6.279, 14.366, 6.203], [0.995, 12.646, 13.907], [6.03, 7.33, 7.429], [9.749, 2.043, 0.993], [2.361, 5.947, 6.05], [1.602, 7.737, 1.613], [3.821, 2.709, 6.589], [14.909, 0.177, 3.735], [8.961, 9.841, 9.693], [14.626, 12.883, 9.605], [12.075, 10.219, 13.613], [11.437, 7.246, 10.196], [11.491, 4.701, 6.991], [7.926, 2.768, 6.899], [11.25, 13.32, 7.577], [14.603, 6.734, 5.121], [2.511, 4.462, 14.558], [4.627, 14.275, 13.505], [9.936, 8.364, 6.819], [8.526, 11.912, 4.472], [1.061, 11.503, 2.622], [0.57, 5.07, 8.174], [14.457, 5.856, 12.259], [14.03, 2.413, 14.603], [3.976, 10.966, 5.228], [7.036, 3.827, 2.675], [12.906, 9.023, 2.309], [13.646, 0.338, 11.114], [4.033, 10.064, 12.939], [7.999, 1.076, 11.988], [3.566, 4.435, 10.875], [2.91, 11.409, 9.498], [7.242, 5.733, 10.593], [10.313, 13.165, 11.122], [6.222, 11.08, 1.203], [12.471, 13.984, 0.261], [3.776, 0.934, 3.316], [10.641, 4.021, 12.367], [7.709, 0.132, 1.88], [7.293, 7.832, 3.633], [14.682, 11.321, 6.043]], "Se": [[6.726, 1.712, 4.745], [5.184, 4.827, 8.871], [7.073, 9.29, 5.893], [1.787, 14.886, 1.881], [13.872, 13.877, 7.219], [8.542, 10.292, 2.376], [0.625, 10.305, 8.252], [11.361, 0.424, 9.817], [0.634, 3.455, 12.45], [14.63, 10.019, 0.626], [10.963, 11.915, 0.524], [13.79, 12.77, 3.165], [3.83, 0.107, 6.681], [2.28, 2.758, 4.461], [0.816, 9.432, 4.254], [11.791, 11.617, 9.533], [3.366, 11.561, 0.012], [13.066, 13.228, 12.68], [0.812, 3.494, 1.271], [2.103, 13.798, 9.217], [9.003, 6.088, 7.857], [13.227, 8.56, 11.436], [6.48, 9.279, 13.928], [10.855, 0.723, 13.994], [1.895, 12.668, 5.28], [1.636, 6.973, 14.03], [5.5, 5.41, 12.537], [7.335, 0.631, 8.296], [12.587, 4.854, 10.396]], "Te": [[14.098, 3.963, 5.732], [1.83, 2.589, 8.659], [6.083, 5.404, 4.843], [3.32, 8.304, 7.261], [12.906, 1.725, 2.477], [14.102, 6.364, 2.271], [8.047, 3.16, 13.955], [7.666, 6.132, 0.958], [12.399, 4.743, 14.631], [11.121, 8.134, 0.299], [1.009, 10.76, 11.845], [5.25, 1.227, 11.506], [3.357, 5.549, 2.211], [12.697, 7.749, 7.497], [8.694, 3.181, 10.112], [4.707, 8.922, 2.528], [10.326, 7.533, 4.068], [10.566, 2.005, 6.192], [4.957, 2.434, 1.129], [9.496, 6.59, 12.507], [5.205, 12.243, 11.561], [1.831, 6.712, 10.504], [7.568, 13.553, 14.43], [10.453, 4.728, 4.377], [8.304, 12.581, 9.066], [11.092, 11.101, 5.523], [9.403, 10.491, 12.463], [1.816, 0.109, 12.821], [9.915, 14.073, 3.351], [6.309, 8.757, 9.997], [5.232, 11.814, 7.601], [5.306, 12.867, 3.44]]}}, "structure_relaxed_by_dft": {"cubic_cell_side_angstrom": 14.997, "positions_angstrom": {"Sb": [[5.183, 7.368, 0.222], [6.249, 14.355, 6.277], [0.915, 12.79, 13.966], [6.118, 7.38, 7.543], [9.869, 2.106, 1.039], [2.453, 5.908, 6.231], [1.458, 7.601, 1.639], [3.907, 2.635, 6.676], [14.961, 0.097, 3.825], [9.017, 10.127, 9.57], [14.613, 13.087, 9.568], [12.125, 10.435, 13.691], [11.606, 7.347, 10.158], [11.52, 4.627, 7.094], [7.874, 2.837, 6.809], [11.233, 13.306, 7.525], [14.703, 6.446, 5.191], [2.624, 4.426, 14.605], [4.578, 14.295, 13.647], [9.884, 8.337, 6.74], [8.482, 12.001, 4.524], [1.019, 11.451, 2.705], [0.673, 4.985, 8.379], [14.556, 5.985, 12.266], [14.18, 2.49, 14.451], [3.974, 11.034, 5.254], [7.135, 3.867, 2.765], [12.869, 8.895, 2.338], [13.695, 0.472, 11.029], [3.847, 10.154, 13.015], [8.034, 1.035, 12.192], [3.784, 4.524, 11.073], [2.789, 11.373, 9.515], [7.401, 5.794, 10.578], [10.429, 13.253, 11.131], [6.222, 11.131, 1.205], [12.671, 14.143, 0.26], [3.852, 0.976, 3.377], [10.68, 4.059, 12.282], [7.724, 0.21, 1.829], [7.311, 7.876, 3.625], [14.723, 11.106, 6.125]], "Se": [[6.832, 1.695, 4.653], [5.268, 4.88, 8.953], [7.362, 9.307, 6.109], [1.864, 14.77, 2.062], [13.806, 13.868, 7.16], [8.507, 10.363, 2.43], [0.587, 10.17, 8.341], [11.345, 0.411, 9.756], [0.618, 3.508, 12.409], [14.601, 10.006, 0.731], [11.075, 12.085, 0.52], [13.828, 12.792, 3.186], [3.72, 0.069, 6.224], [2.395, 2.881, 4.541], [0.747, 9.323, 4.299], [11.753, 11.601, 9.486], [3.216, 11.677, 0.052], [13.149, 13.411, 12.596], [0.913, 3.348, 1.185], [2.071, 13.793, 9.1], [9.072, 6.083, 7.923], [13.375, 8.591, 11.426], [6.453, 9.469, 14.044], [10.943, 0.767, 14.093], [1.793, 12.587, 5.387], [1.63, 6.972, 14.12], [5.722, 5.554, 12.62], [6.762, 0.983, 8.307], [12.663, 4.929, 10.368]], "Te": [[14.163, 3.767, 5.941], [1.989, 2.519, 8.842], [6.042, 5.462, 4.819], [3.412, 8.365, 7.275], [12.969, 1.542, 2.457], [13.98, 6.128, 2.239], [8.228, 3.274, 14.008], [7.7, 6.321, 1.058], [12.54, 4.846, 14.67], [11.092, 8.304, 0.227], [1.036, 10.842, 11.932], [5.28, 1.286, 11.746], [3.4, 5.546, 2.151], [12.931, 7.585, 7.159], [8.734, 3.109, 10.178], [4.589, 9.043, 2.496], [10.218, 7.329, 4.021], [10.541, 1.898, 6.247], [5.126, 2.623, 1.104], [9.703, 6.705, 12.427], [5.07, 12.309, 11.625], [1.975, 6.724, 10.571], [7.562, 13.73, 14.411], [10.347, 4.449, 4.531], [8.223, 12.842, 9.253], [11.055, 11.096, 5.47], [9.443, 10.454, 12.393], [1.775, 0.193, 12.881], [9.887, 14.062, 3.272], [6.415, 8.79, 10.077], [5.241, 11.879, 7.662], [5.306, 12.985, 3.52]]}}, "run_times": ["melt and quench on a learned NEP in LAMMPS, and an anneal on PET-MAD-S 1.6, 6 runs (97 to 103 atoms): 877 to 1,385 s each on 4 vCPUs (AMD EPYC).", "r²SCAN+rVV10 relaxation in VASP, 6 runs (97 to 103 atoms): 539 to 1,399 s each on 16 vCPUs (AMD EPYC, Intel Xeon).", "r²SCAN response to a field in VASP, with no result: 105 s on 16 vCPUs (AMD EPYC).", "r²SCAN+rVV10 elastic constants in VASP, 6 runs (97 to 103 atoms): 888 to 1,468 s each on 16 vCPUs (AMD EPYC, Intel Xeon).", "HSE06 levels in VASP, 4 runs (97 to 103 atoms): 158 to 330 s each on 16 vCPUs (AMD EPYC, Intel Xeon).", "r²SCAN optical spectrum in VASP, 4 runs (97 to 103 atoms): 359 to 871 s each on 16 vCPUs (AMD EPYC, Intel Xeon).", "r²SCAN response to a field in VASP, 3 runs (97 to 103 atoms): 1,513 to 6,926 s each on 16 vCPUs (AMD EPYC, Intel Xeon).", "r²SCAN+rVV10 force constants in VASP, 3 runs (97 to 103 atoms): 563 to 1,075 s each on 16 vCPUs (AMD EPYC, Intel Xeon)."]}